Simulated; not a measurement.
{"formula": "KBr", "space_group": "Fm-3m", "property": "a U for most anions' p and metals' d shells, and the gap", "method": {"name": "ACBN0, starting from the crystal as relaxed in r²SCAN+rVV10", "program": "Octopus 16.4; Quantum ESPRESSO 7.5", "run_in": "PBEsol+U by ACBN0", "as_run": ["Octopus calculated a U, less its J, for each shell below, from its own orbitals and occupations by ACBN0, self-consistently in PBEsol, without spin or spin–orbit coupling and with no atom moved."], "by_quantity": ["band gap: PBEsol with ACBN0's U's"], "in_general": "ACBN0 gives most anions' p shells and most metals' filled or filling d shells a U, from their Hartree–Fock energy, self-consistently in PBEsol without spin–orbit coupling. Its orbitals aren't orthogonalised, which can change gaps by 1 eV. A magnet starts from its ground state's order, and its orbitals' states aren't searched. On 67 crystals, four magnetic, our tests missed measured gaps by 0.5 eV on average, and by up to 2.4. Octopus calculates the U's and the bands, and Quantum ESPRESSO checks the gap with the same U's. Our own scripts read the gaps from them."}, "notes": ["Octopus calculated a U, less its J, for each shell below, from its own orbitals and occupations by ACBN0, self-consistently in PBEsol, without spin or spin–orbit coupling and with no atom moved.", "Hubbard U: Br 4p 6.03 eV. No other shell gets one. A state counts towards a U by its share on that shell, so the U is smaller, often by half, where the shell's band mixes with another.", "The band edges were sought on the k-mesh, and at the ground state's own edges and nearest valleys."], "values": {"band_gap_by_ACBN0_in_eV": 6.9, "mean_U_of_the_most_electronegative_anion's_p_shell_by_ACBN0_in_eV": 6.0}, "structure": {"cell": {"a": 6.54}, "sites": [["K", "4a", 0, 0, 0], ["Br", "4b", 0.5, 0.5, 0.5]], "relaxed_in": "r²SCAN+rVV10", "starting_structure": "a measured one from the Crystallography Open Database"}, "notes_on_the_results": {"notes": ["Band gap: those U's give 6.90 eV (Quantum ESPRESSO, which checks it, gives 6.88 eV). It is direct. In plain PBEsol, on the same structure, the gap is 4.34 eV."]}, "run_times": {"this_calculation": ["Octopus, PBEsol ACBN0 self-consistent DFT+U ground state with a second run without U (2 atoms, 4×4×4 k-mesh, 28×28×28 real-space grid): 46 s on 16 vCPUs (AMD EPYC)."]}}